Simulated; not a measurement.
{"formula": "Ba2RhAgGa", "space_group": "P4/nmm", "property": "relaxed structure and formation energy", "method": {"name": "r²SCAN", "program": "dft", "known_error": "On alloys and other crystals with few anions or none in our tests, it missed measured formation enthalpies by 0.05 eV per atom and volumes by 1.5% on average. Its competing phases and elements may have used any of our builds. Put on one zero, their energies agreed within 0.13 meV per atom in nine of ten, but about one magnetic run in fifty ended in another state."}, "notes": ["A learned potential took the relaxation's first steps, and DFT finished it. No distortion of lower symmetry was looked for, except any that an order of spins or orbitals brings, so the crystal may be unstable against one.", "The hull is built from a list of measured and predicted phases of these elements, in the same method. Most of those were relaxed by a learned potential and then loosely by DFT, which in a few left the potential's cell as it was.", "In our tests the cohesive energies of 22 transition metals missed by 0.4 eV per atom on average, and a compound carries its elements' errors in proportion.", "The states at the Fermi level are averaged over about 0.1 eV.", "A label such as Ba1 counts that element's sites, in the structure's order.", "The formation energy is relative to bcc Ba, fcc Rh, fcc Ag and α-Ga.", "Our list of phases has no other structure of this formula, so none was compared."], "values": {"formation_energy_eV_per_atom": -0.422, "energy_above_hull_meV_per_atom": 76, "cohesive_energy_eV_per_atom": 3.47, "band_gap_eV": 0.0, "states_at_fermi_level_per_eV_per_atom": 0.51, "unenhanced_sommerfeld_coefficient_mJ_per_K2_per_mol_of_atoms": 1.2, "density_g_per_cm3": 5.69, "volume_Å3_per_atom": 32.42, "magnetic_order": "none", "dimensions_of_bonding": 3, "is_polar": false, "nearest_neighbours_Å": {"Rh–Ga": 2.53, "Ba–Ag": 3.24, "Ba–Rh": 3.35}, "neighbours": {"Ba1": "4 Rh at 3.35 Å, 5 Ga (4 at 3.52 and 1 at 3.53 Å) and 1 Ag at 3.54 Å", "Ba2": "5 Ag (4 at 3.24 and 1 at 3.43 Å) [square pyramid]", "Rh": "4 Ga at 2.53 Å, 4 Rh at 3.23 Å and 4 Ba at 3.35 Å", "Ag": "6 Ba (4 at 3.24, 1 at 3.43 and 1 at 3.54 Å) [octahedron]", "Ga": "4 Rh at 2.53 Å and 5 Ba (4 at 3.52 and 1 at 3.53 Å)"}, "shortest_distances_of_other_pairs_Å": {"Ga–Ga": 3.88}, "lowest_mixture_of_other_formulas": [{"formula": "BaRhGa", "space_group": "P4/nmm", "share_of_atoms": 0.6, "formation_energy_eV_per_atom": -0.653, "structure_is_from": "OQMD"}, {"formula": "BaAg", "space_group": "Pnma", "share_of_atoms": 0.4, "formation_energy_eV_per_atom": -0.267, "structure_is_from": "the Materials Project"}], "energy_above_that_mixture_meV_per_atom": 76}, "structure": {"origin_choice": 2, "cell": {"a": 4.574, "c": 15.492}, "sites": [["Ba", "2c", 0.25, 0.25, 0.1584], ["Ba", "2c", 0.25, 0.25, 0.6083], ["Rh", "2a", 0.75, 0.25, 0], ["Ag", "2c", 0.25, 0.25, 0.3871], ["Ga", "2c", 0.25, 0.25, 0.9306]], "relaxed_in": "r²SCAN", "before_relaxation": {"source": "a calculated one from the Alexandria database", "space_group": "P4/nmm", "origin_choice": 2, "cell": {"a": 4.627, "c": 15.374}, "sites": [["Ba", "2c", 0.25, 0.25, 0.1602], ["Ba", "2c", 0.25, 0.25, 0.6085], ["Rh", "2a", 0.75, 0.25, 0], ["Ag", "2c", 0.25, 0.25, 0.3871], ["Ga", "2c", 0.25, 0.25, 0.9287]]}}, "notes_on_the_results": {"notes": ["No lower state came from starting with parallel spins. The first, coarse run had moments, which died in the relaxation."]}, "run_times": {"relaxation_and_ground_state": ["The learned potential PET-MAD, first guess at the structure, which DFT may not use (10 atoms): 9 s on 4 vCPUs (AMD EPYC).", "r²SCAN single point, 5 runs (10 atoms): from 11 s (128 k-points, light settings) to 28 s (32 k-points, spin-polarised) on 4 vCPUs (AMD EPYC), summing to 1.7 min.", "r²SCAN relaxation (10 atoms, 128 k-points, spin-polarised, 6 steps): 31 s on 16 vCPUs (AMD EPYC).", "r²SCAN single point with band energies (10 atoms, 144 k-points, bands at 85 k-points): 14 s on 16 vCPUs (AMD EPYC).", "Together these used 20 vCPU-minutes."]}}